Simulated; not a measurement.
{"formula": "La6In5Sn", "space_group": "Immm", "property": "orbital make-up of the electronic states", "method": {"name": "r²SCAN, with Löwdin's projections of the states", "program": "our DFT code", "known_error": "In our tests on 61 crystals, our DFT code and VASP agreed within 0.05 eV on a centre and 1 point on a share nine times in ten, but another choice of orbitals often changes a share by 10 to 60% of itself, and typically moves a centre by 0.1 eV, or by 0.3 for an early metal's d and 0.7 for a metal's p."}, "notes": ["Our DFT code projects the states on free atoms' orbitals, made orthogonal by Löwdin's method, and our own script averages over energy, so counts and shares are approximate.", "A shell's centre is the mean energy of the middle 80% of its filled states, over all its element's atoms, and its marks are the means around their 10% and 90% points. Its count includes its share of the bonds, so a formally empty shell has one too.", "Energies are from the Fermi level, and states are counted down to −12 eV, or −17 for La 5d, In 5s, In 5p, Sn 5s and Sn 5p. A shell may have gaps between its marks, so its centre is a mean and needn't be a level. Weight in a distant band can pull a mark far out, and the centre too.", "Densities of states are of both spins, and are converged to about 5%, except beside narrow peaks and in dips. Those at the Fermi level are averaged over about 0.1 eV, so beside a steep edge they take in its tail.", "The rest of the states lies in shells that aren't named, such as most elements' outer s, or in no orbital, as between the atoms. Most metals' empty p shells aren't projected on, so their neighbours' counts and shares take in part of that weight.", "The d shell of La is wide enough to take in part of the neighbours' states, so its weight in the filled states and at the Fermi level can be too high.", "The f shell of La is empty in the free atom, so its count is mixed in from other states, and its weight in the filled states and at the Fermi level depends much on the projection.", "These states are calculated without spin–orbit coupling, which would split In 5p and Sn 5p."], "structure": {"cell": {"a": 5.6, "b": 7.869, "c": 16.846}, "sites": [["La", "4g", 0, 0.2543, 0], ["La", "8l", 0, 0.2474, 0.3356], ["In", "2b", 0, 0.5, 0.5], ["In", "4i", 0, 0, 0.1661], ["In", "4j", 0.5, 0, 0.3266], ["Sn", "2c", 0.5, 0.5, 0]], "relaxed_in": "r²SCAN", "starting_structure": "a calculated one from the Alexandria database"}, "values": {"filled_shells": {"La 5d": {"electrons_per_atom": 2.2, "centre_eV": -1.91, "lower_mark_eV": -5.6, "upper_mark_eV": -0.4}, "La 4f": {"electrons_per_atom": 0.1, "centre_eV": -1.15, "lower_mark_eV": -3.4, "upper_mark_eV": -0.2}, "In 5s": {"electrons_per_atom": 1.2, "centre_eV": -5.49, "lower_mark_eV": -6.3, "upper_mark_eV": -3.5}, "In 5p": {"electrons_per_atom": 1.9, "centre_eV": -1.62, "lower_mark_eV": -3.7, "upper_mark_eV": -0.5}, "Sn 5s": {"electrons_per_atom": 1.4, "centre_eV": -7.35, "lower_mark_eV": -7.7, "upper_mark_eV": -5.4}, "Sn 5p": {"electrons_per_atom": 2.7, "centre_eV": -2.01, "lower_mark_eV": -3.2, "upper_mark_eV": -0.9}}, "states_at_the_fermi_level_per_eV_per_atom": 0.39, "mean_states_per_eV_per_atom_in_ranges_from_the_fermi_level": {"−1.5 to 0 eV": 0.69, "−0.3 to 0 eV": 0.42, "0 to 0.3 eV": 0.56, "0 to 1.5 eV": 1.34}, "shares_at_the_fermi_level_percent": {"La 5d": 50, "In 5p": 24, "La 4f": 10, "In 5s": 6, "Sn 5p": 4, "Sn 5s": 1, "the rest": 5}, "states_at_the_fermi_level_per_eV_per_atom_of_its_element": {"La 5d": 0.4, "La 4f": 0.075, "In 5s": 0.053, "In 5p": 0.22, "Sn 5s": 0.051, "Sn 5p": 0.2}}, "ground_state": {"method": "r²SCAN", "program": "our DFT code", "energy_above_hull_meV_per_atom": 50, "magnetic_order": "none"}, "notes_on_the_results": {"notes": ["Within 1.5 eV of the Fermi level the density of states, per eV and atom and averaged over about 0.1 eV, is highest (2.15) at +0.65 eV. Within 1.5 eV of the Fermi level it is lowest (0.39) at −0.05 eV."]}, "run_times": {"this_property": ["Our DFT code, r²SCAN single point with density of states (12 atoms, 7×7×7 k-mesh, 13×13×13 k-mesh for the density of states): 99 s on 16 vCPUs (AMD EPYC)."]}}